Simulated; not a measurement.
{"formula": "Er3Ag3Ga8", "space_group": "Immm", "property": "Raman spectrum", "method": {"name": "harmonic modes at Γ, from force constants by perturbation theory in r²SCAN", "program": "Our DFT code, with our own scripts for the modes and their symmetries", "known_error": "In our tests on 8 metals, half of 23 measured Raman lines were met within 2.1%, but three were 13 to 15% off."}, "notes": ["The lines' areas aren't calculated.", "The k-points can move a metal's low modes far: in our tests a denser mesh raised one by half in one metal, and made a large imaginary one real in another.", "Our tests of these vibrations against measurement had no crystal with a partly filled 4f shell in the core.", "The remaining notes are on the crystal's structure and ground state.", "Er is calculated as trivalent, with its 4f electrons held in the core, so their moment and levels are left out. Its PAW file is pslibrary's, regenerated with an added f projector that was set by agreement with VASP."], "caution": "Some of these results are doubtful; see the notes after them.", "values": {"lines_allowed_by_symmetry": 18, "strongest_line_cm-1": null, "strongest_line_percent_of_area": null, "strongest_line_efficiency_1e-9_per_cm_per_sr": null, "total_efficiency_1e-9_per_cm_per_sr": null, "lines": [{"frequency_cm-1": 57, "symmetry": "B3g", "kinetic_energy_and_motion": "Er 51%, Ag 30%, Ga 19%"}, {"frequency_cm-1": 69, "symmetry": "Ag", "kinetic_energy_and_motion": "Er 44%, Ag 34%, Ga 23%"}, {"frequency_cm-1": 79, "symmetry": "B3g", "kinetic_energy_and_motion": "Ga 97%"}, {"frequency_cm-1": 88, "symmetry": "B1g", "kinetic_energy_and_motion": "Ga 50%, Ag 50%"}, {"frequency_cm-1": 89, "symmetry": "B2g", "kinetic_energy_and_motion": "Er 86%"}, {"frequency_cm-1": 100, "symmetry": "B3g", "kinetic_energy_and_motion": "Er 37%, Ga 34%, Ag 29%"}, {"frequency_cm-1": 103, "symmetry": "B1g", "kinetic_energy_and_motion": "Ga 52%, Ag 48%"}, {"frequency_cm-1": 106, "symmetry": "Ag", "kinetic_energy_and_motion": "Er 42%, Ga 37%, Ag 20%"}, {"frequency_cm-1": 107, "symmetry": "B2g", "kinetic_energy_and_motion": "Ga 90%"}, {"frequency_cm-1": 122, "symmetry": "Ag", "kinetic_energy_and_motion": "Ga 56%, Ag 41%"}, {"frequency_cm-1": 146, "symmetry": "B3g", "kinetic_energy_and_motion": "Ga 71%, Ag 22%"}, {"frequency_cm-1": 151, "symmetry": "Ag", "kinetic_energy_and_motion": "Ga 90%"}, {"frequency_cm-1": 162, "symmetry": "B3g", "kinetic_energy_and_motion": "Ga 99%"}, {"frequency_cm-1": 183, "symmetry": "Ag", "kinetic_energy_and_motion": "Ga 96%"}, {"frequency_cm-1": 197, "symmetry": "B3g", "kinetic_energy_and_motion": "Ga 81%, Ag 18%"}, {"frequency_cm-1": 210, "symmetry": "B1g", "kinetic_energy_and_motion": "Ga 97%"}, {"frequency_cm-1": 214, "symmetry": "B2g", "kinetic_energy_and_motion": "Ga 96%"}, {"frequency_cm-1": 245, "symmetry": "Ag", "kinetic_energy_and_motion": "Ga 98%"}], "optical_modes_by_where_symmetry_allows_them": {"Raman": "6Ag + 3B1g + 3B2g + 6B3g", "infrared": "7B1u + 7B2u + 5B3u", "neither Raman nor infrared": "2Au"}}, "structure": {"cell": {"a": 4.254, "b": 9.471, "c": 12.803}, "sites": [["Er", "2a", 0, 0, 0], ["Er", "4i", 0, 0, 0.3009], ["Ag", "2d", 0.5, 0, 0.5], ["Ag", "4h", 0, 0.1966, 0.5], ["Ga", "8l", 0, 0.2813, 0.1432], ["Ga", "8l", 0, 0.3699, 0.341]], "relaxed_in": "r²SCAN", "starting_structure": "a calculated one from the Materials Project"}, "ground_state": {"method": "r²SCAN", "program": "our DFT code", "energy_above_hull_meV_per_atom": 0, "magnetic_order_without_4f_moments": "none"}, "notes_on_the_results": {"notes": ["In r²SCAN the crystal has no gap, so any laser would be in resonance.", "A separate calculation of its harmonic spectrum, by frozen waves, found no imaginary mode at its own wavevectors."]}, "run_times": {"this_property": ["Our DFT code, r²SCAN DFPT Γ-point phonons with their ground state (14 atoms, 400 k-points): 1.9 h on 16 vCPUs (Intel Xeon)."]}}